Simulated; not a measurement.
{"formula": "LaRu4P12", "space_group": "Im-3", "property": "the elastic constants, and the bulk, shear and Young's moduli", "method": {"name": "small strains, starting from the crystal as relaxed in vdW-DF2", "program": "VASP 6.6.1", "run_in": "vdW-DF2", "as_run": ["VASP strained the relaxed crystal, in vdW-DF2."], "in_general": "The cell is strained slightly along each independent direction, its atoms are relaxed, and the elastic constants are read from the stresses, in the ground state's own method and magnetic order. The moduli are Hill's means for a dense polycrystal at 0 K. They say how a perfect crystal gives at first, and nothing of when it yields or breaks. Our DFT code, VASP or ABINIT gives the forces and stresses, and our own scripts fit the constants to them. Outside our DFT code they also relax the atoms, and they correct VASP's stress for its cutoff."}, "notes": ["VASP strained the relaxed crystal, in vdW-DF2."], "structure": {"cell": {"a": 8.355}, "sites": [["La", "2a", 0, 0, 0], ["Ru", "8c", 0.25, 0.25, 0.25], ["P", "24g", 0, 0.1417, 0.3575]], "relaxed_in": "vdW-DF2", "starting_structure": "a calculated one from the Materials Project"}, "values": {"bulk_modulus_in_GPa": 122, "shear_modulus_in_GPa": 86, "Young's_modulus_in_GPa": 209}, "notes_on_the_results": {"notes": ["Elastic constants in GPa (atoms relaxed under strains of about 2%): C₁₁ = 231, C₁₂ = 67.2, C₄₄ = 89.0.", "A polycrystal, by Hill's mean: bulk modulus 122 GPa, shear modulus 86.2 GPa, Young's modulus 209 GPa, Poisson's ratio 0.21."]}, "run_times": {"this_calculation": ["The learned potential PET-OMat, finite-difference Hessian to precondition DFT's relaxation, 2 runs (17 atoms): 11 s each on 4 vCPUs (AMD EPYC).", "VASP, vdW-DF2 relaxation in a fixed cell for the elastic constants, 2 runs (17 atoms, 8×8×8 k-mesh): 18 min (3 steps) and 24 min (4 steps) on 32 vCPUs.", "Together these used 22 vCPU-hours."]}}